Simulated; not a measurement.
{"formula": "RbTlInCl3", "space_group": "C2/m", "property": "band gap", "method": {"name": "HSE06, without phonons or spin–orbit coupling, but for the values that name the coupling", "program": "dft", "known_error": "In our tests on 150 semiconductors to which it gave 1 to 4 eV, HSE06 missed the measured gap by 0.3 eV on average, and was up to about 1 eV too narrow in ionic ones."}, "notes": ["HSE06's band edges were sought on its k-mesh, at points where the ground state's bands lie at or near their edges, and where its own levels pointed to a narrower gap. So a place that symmetry doesn't fix is usually taken from those bands, and is only rough.", "The change that spin–orbit coupling makes to the gap is from HSE06 made self-consistent with it.", "In our tests on five halides of Tl or Pb, HSE06's gap with the coupling was 0.4 to 1.0 eV narrower than the measured one.", "Coordinates of k are in the reciprocal axes of the conventional cell."], "structure": {"cell": {"a": 18.749, "b": 4.312, "c": 10.05, "beta": 110.63}, "sites": [["Rb", "4i", 0.1584, 0, 0.074], ["Tl", "4i", 0.1505, 0, 0.5451], ["In", "4i", 0.4938, 0, 0.6649], ["Cl", "4i", 0.0076, 0, 0.1695], ["Cl", "4i", 0.3142, 0, 0.6639], ["Cl", "4i", 0.3465, 0, 0.1932]], "relaxed_in": "r²SCAN+rVV10", "starting_structure": "a calculated one from the Alexandria database"}, "values": {"band_gap_eV": 2.01, "gap_type": "indirect", "valence_top_at": "near k = (1, 0.22, 0)", "conduction_bottom_at": "near k = (0, 0.43, 0)", "least_direct_gap_eV": 2.32, "least_direct_gap_at": "near k = (0, 0.43, 0)", "band_gap_with_spin_orbit_eV": 1.92, "least_direct_gap_with_spin_orbit_eV": 2.24}, "ground_state": {"method": "r²SCAN+rVV10", "program": "dft", "energy_above_hull_meV_per_atom": 78, "band_gap_eV": 1.67, "band_gap_with_spin_orbit_eV": 1.57, "magnetic_order": "none"}, "run_times": {"this_property": ["HSE06 single point with band energies, 2 runs (12 atoms): 17 s (15 k-points, bands at 2 k-points) and 26 s (36 k-points, bands at 8 k-points) on 16 vCPUs (Intel Xeon).", "HSE06+SOC single point with band energies (12 atoms, 15 k-points, bands at 2 k-points): 2.2 min on 16 vCPUs (Intel Xeon).", "Together these used 47 vCPU-minutes."]}}